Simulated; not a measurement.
{"series": "Ions by the loss of F from SiFₙ(SH), in the gas", "what_changes": "the number of F ligands, n", "about": "These values are gathered from the members' own records, and the series may have further members that aren't given here. A pair of members is compared in the methods that have both. The methods disagree on it if two put it in opposite orders, each by more than any stated margin, and it's otherwise too close to tell if one is within that margin. Signs are counted likewise. A percentage is null where the mean size is within the margin. Agreement between methods doesn't show that they're right.", "quantities": [{"quantity": "the threshold at 0 K of dissociative attachment, with the electron on what is lost, in eV", "methods_and_checks": ["A threshold is the least energy that an electron has to bring for the parts at rest, with no barrier or resonance calculated, and a negative one means that the step gives out energy. Single points in PySCF, in a triple-zeta basis with diffuse functions (quadruple zeta for CCSD(T)), on ωB97X-D3(BJ) structures, with a shared spin–orbit shift and, unless the value is vertical, zero-point energy. A member may never have been made. Each ion has the lowest form that any start reached. Other isomers weren't searched for, and may lie lower. Thresholds of attachment aren't checked against measurements."], "members": [{"member": "e⁻ + SiF(SH) → Si(SH) + F⁻", "ωB97M-V": 2.87, "PBE0-D3(BJ)": 2.69, "r²SCAN-D4": 2.72, "B2GP-PLYP-D3(BJ)": 2.72, "CCSD(T)": 2.78}, {"member": "e⁻ + SiF2(SH) → SiF(SH) + F⁻", "ωB97M-V": 1.12, "PBE0-D3(BJ)": 1.41, "r²SCAN-D4": 1.58, "B2GP-PLYP-D3(BJ)": 1.28, "CCSD(T)": 1.28}, {"member": "e⁻ + SiF3(SH) → SiF2(SH) + F⁻", "ωB97M-V": 3.53, "PBE0-D3(BJ)": 3.36, "r²SCAN-D4": 3.4, "B2GP-PLYP-D3(BJ)": 3.44, "CCSD(T)": 3.59}], "agreement": {"margin": 0.05, "all methods": {"on_each_member's_sign": {"agree": 3, "disagree": 0}, "on_each_pair's_order": {"agree": 3, "disagree": 0}}, "PBE0-D3(BJ) against ωB97M-V": {"on_each_member's_sign": {"agree": 3, "disagree": 0}, "on_each_pair's_order": {"agree": 3, "disagree": 0}, "mean_difference": -0.02, "mean_absolute_difference_as_percent_of_the_mean_size": 8.5, "mean_absolute_difference_in_changes_between_members_as_percent_of_their_mean_size": 19.5}, "r²SCAN-D4 against ωB97M-V": {"on_each_member's_sign": {"agree": 3, "disagree": 0}, "on_each_pair's_order": {"agree": 3, "disagree": 0}, "mean_difference": 0.06, "mean_absolute_difference_as_percent_of_the_mean_size": 9.8, "mean_absolute_difference_in_changes_between_members_as_percent_of_their_mean_size": 25.3}, "B2GP-PLYP-D3(BJ) against ωB97M-V": {"on_each_member's_sign": {"agree": 3, "disagree": 0}, "on_each_pair's_order": {"agree": 3, "disagree": 0}, "mean_difference": -0.0267, "mean_absolute_difference_as_percent_of_the_mean_size": 5.3, "mean_absolute_difference_in_changes_between_members_as_percent_of_their_mean_size": 12.9}, "CCSD(T) against ωB97M-V": {"on_each_member's_sign": {"agree": 3, "disagree": 0}, "on_each_pair's_order": {"agree": 3, "disagree": 0}, "mean_difference": 0.0433, "mean_absolute_difference_as_percent_of_the_mean_size": 4.1, "mean_absolute_difference_in_changes_between_members_as_percent_of_their_mean_size": 10.4}}}, {"quantity": "the threshold at 0 K of dissociative ionisation, in eV", "methods_and_checks": ["A threshold is the least energy that an electron has to bring for the parts at rest, with no barrier or resonance calculated, and a negative one means that the step gives out energy. Single points in PySCF, in a triple-zeta basis with diffuse functions (quadruple zeta for CCSD(T)), on ωB97X-D3(BJ) structures, with a shared spin–orbit shift and, unless the value is vertical, zero-point energy. A member may never have been made. Each ion has the lowest form that any start reached. Other isomers weren't searched for, and may lie lower. The check that follows covers only the members that are marked as within it. On 16 measured thresholds of dissociative ionisation (of halomethanes, three hydrides and three carbonyls), ωB97M-V is off by a mean of 0.25 eV (2.1%), which passes the limit of 3% that was set beforehand, as do its trends."], "members": [{"member": "e⁻ + SiF2(SH) → SiF(SH)⁺ + F + 2 e⁻", "ωB97M-V": 13.87, "PBE0-D3(BJ)": 13.88, "r²SCAN-D4": 14.01, "B2GP-PLYP-D3(BJ)": 13.92, "CCSD(T)": 14.04}, {"member": "e⁻ + SiF3(SH) → SiF2(SH)⁺ + F + 2 e⁻", "ωB97M-V": 14.67, "PBE0-D3(BJ)": 14.59, "r²SCAN-D4": 14.71, "B2GP-PLYP-D3(BJ)": 14.67, "CCSD(T)": 14.8}], "agreement": {"margin": 0.05, "all methods": {"on_each_member's_sign": {"agree": 2, "disagree": 0}, "on_each_pair's_order": {"agree": 1, "disagree": 0}}, "PBE0-D3(BJ) against ωB97M-V": {"on_each_member's_sign": {"agree": 2, "disagree": 0}, "on_each_pair's_order": {"agree": 1, "disagree": 0}, "mean_difference": -0.035, "mean_absolute_difference_as_percent_of_the_mean_size": 0.3, "mean_absolute_difference_in_changes_between_members_as_percent_of_their_mean_size": 11.3}, "r²SCAN-D4 against ωB97M-V": {"on_each_member's_sign": {"agree": 2, "disagree": 0}, "on_each_pair's_order": {"agree": 1, "disagree": 0}, "mean_difference": 0.09, "mean_absolute_difference_as_percent_of_the_mean_size": 0.6, "mean_absolute_difference_in_changes_between_members_as_percent_of_their_mean_size": 12.5}, "B2GP-PLYP-D3(BJ) against ωB97M-V": {"on_each_member's_sign": {"agree": 2, "disagree": 0}, "on_each_pair's_order": {"agree": 1, "disagree": 0}, "mean_difference": 0.025, "mean_absolute_difference_as_percent_of_the_mean_size": 0.2, "mean_absolute_difference_in_changes_between_members_as_percent_of_their_mean_size": 6.3}, "CCSD(T) against ωB97M-V": {"on_each_member's_sign": {"agree": 2, "disagree": 0}, "on_each_pair's_order": {"agree": 1, "disagree": 0}, "mean_difference": 0.15, "mean_absolute_difference_as_percent_of_the_mean_size": 1.1, "mean_absolute_difference_in_changes_between_members_as_percent_of_their_mean_size": 5.0}}}, {"quantity": "the threshold at 0 K of dissociative attachment, with the electron on what remains, in eV", "methods_and_checks": ["A threshold is the least energy that an electron has to bring for the parts at rest, with no barrier or resonance calculated, and a negative one means that the step gives out energy. Single points in PySCF, in a triple-zeta basis with diffuse functions (quadruple zeta for CCSD(T)), on ωB97X-D3(BJ) structures, with a shared spin–orbit shift and, unless the value is vertical, zero-point energy. A member may never have been made. Each ion has the lowest form that any start reached. Other isomers weren't searched for, and may lie lower. Thresholds of attachment aren't checked against measurements."], "members": [{"member": "e⁻ + SiF2(SH) → SiF(SH)⁻ + F", "ωB97M-V": 3.96, "PBE0-D3(BJ)": 3.9, "r²SCAN-D4": 4.1, "B2GP-PLYP-D3(BJ)": 4.06, "CCSD(T)": 4.04}, {"member": "e⁻ + SiF3(SH) → SiF2(SH)⁻ + F", "ωB97M-V": 4.43, "PBE0-D3(BJ)": 4.37, "r²SCAN-D4": 4.57, "B2GP-PLYP-D3(BJ)": 4.54, "CCSD(T)": 4.59}], "agreement": {"margin": 0.05, "all methods": {"on_each_member's_sign": {"agree": 2, "disagree": 0}, "on_each_pair's_order": {"agree": 1, "disagree": 0}}, "PBE0-D3(BJ) against ωB97M-V": {"on_each_member's_sign": {"agree": 2, "disagree": 0}, "on_each_pair's_order": {"agree": 1, "disagree": 0}, "mean_difference": -0.06, "mean_absolute_difference_as_percent_of_the_mean_size": 1.4, "mean_absolute_difference_in_changes_between_members_as_percent_of_their_mean_size": 0.0}, "r²SCAN-D4 against ωB97M-V": {"on_each_member's_sign": {"agree": 2, "disagree": 0}, "on_each_pair's_order": {"agree": 1, "disagree": 0}, "mean_difference": 0.14, "mean_absolute_difference_as_percent_of_the_mean_size": 3.3, "mean_absolute_difference_in_changes_between_members_as_percent_of_their_mean_size": 0.0}, "B2GP-PLYP-D3(BJ) against ωB97M-V": {"on_each_member's_sign": {"agree": 2, "disagree": 0}, "on_each_pair's_order": {"agree": 1, "disagree": 0}, "mean_difference": 0.105, "mean_absolute_difference_as_percent_of_the_mean_size": 2.5, "mean_absolute_difference_in_changes_between_members_as_percent_of_their_mean_size": 2.1}, "CCSD(T) against ωB97M-V": {"on_each_member's_sign": {"agree": 2, "disagree": 0}, "on_each_pair's_order": {"agree": 1, "disagree": 0}, "mean_difference": 0.12, "mean_absolute_difference_as_percent_of_the_mean_size": 2.9, "mean_absolute_difference_in_changes_between_members_as_percent_of_their_mean_size": 17.0}}}]}